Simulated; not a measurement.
{"formula": "WPd6Cu5", "space_group": "Cmmm", "property": "plasma frequency and Fermi velocity", "method": {"name": "r²SCAN", "program": "The DFT code and BoltzTraP2 26.3.1", "known_error": "In our tests on 28 metals, its plasma frequencies missed the measured ones by 13% in the median and were mostly too high, most of all in the magnets Fe and FeSn, at 1.7 and 2.6 times the measured."}, "notes": ["BoltzTraP2 interpolated the bands from 551 irreducible k-points. The sums over the Fermi surface are at 300 K, without spin–orbit coupling. The plasma frequency is Drude's, unscreened. All electrons are taken to have one mean free path λ, which isn't calculated. Correlations that make electrons heavier are left out."], "structure": {"cell": {"a": 3.93, "b": 11.766, "c": 7.05}, "sites": [["W", "2a", 0, 0, 0], ["Pd", "4l", 0, 0.5, 0.2489], ["Pd", "8n", 0, 0.1662, 0.2496], ["Cu", "2d", 0, 0, 0.5], ["Cu", "4i", 0, 0.3343, 0], ["Cu", "4j", 0, 0.3342, 0.5]], "relaxed_in": "r²SCAN", "starting_structure": "a calculated one from the Alexandria database"}, "values": {"plasma_frequency_eV": 3.59, "rms_fermi_velocity_1e5_m_per_s": 3.8, "resistivity_times_mean_free_path_1e-16_ohm_m2": 16.8, "lowest_plasma_frequency_eV": 2.61, "highest_plasma_frequency_eV": 4.0, "resistivity_times_mean_free_path_along_best_axis_1e-16_ohm_m2": 12.6, "resistivity_times_mean_free_path_along_worst_axis_1e-16_ohm_m2": 28.4}, "ground_state": {"method": "r²SCAN", "program": "dft", "energy_above_hull_meV_per_atom": 38, "magnetic_order": "none"}, "notes_on_the_results": {"notes": ["The plasma frequency is 4.00 eV along a, 3.99 along c and 2.61 along b, with a root mean square of 3.59. On their own k-mesh, these sums have 0.46 states per eV and atom at the Fermi level.", "The resistivity times λ is 12.6 × 10⁻¹⁶ Ω m² along c, 15.6 along a and 28.4 along b, with a harmonic mean of 16.8."]}, "run_times": {"this_property": ["r²SCAN single point with band energies, 5 runs (12 atoms, 300 k-points): from 14 s (bands at 228 k-points) to 49 s (bands at 551 k-points) on 16 vCPUs, summing to 2.2 min.", "BoltzTraP2, band interpolation and Boltzmann transport, 3 runs (12 atoms, 7 bands): from 5 s (88 irreducible k-points) to 12 s (551 irreducible k-points) on 4 vCPUs (AMD EPYC), summing to 25 s.", "Together these used 37 vCPU-minutes."]}}